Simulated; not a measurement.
{"formula": "CdO", "space_group": "Fm-3m", "property": "barrier to an ion's migration", "of": {"ion": "Cd", "charge": 2, "mechanism": "interstitial", "path": "the easiest"}, "method": {"name": "HSE06 in a supercell, on paths from nudged elastic bands in the learned potential PET-MAD", "program": "The DFT code, with UPET 0.3.1 and ASE 3.30 for the paths", "known_error": "In our tests on 21 barriers of charged defects in insulators, nearly all of them vacancies, HSE06 missed the measured one by 0.16 eV on average and was too low in 17, where r²SCAN missed by 0.13 eV."}, "notes": ["Those differ slightly, which adds to the error of any difference between the runs, and can by itself fail a check.", "The barrier is the least energy, above the lowest form of one isolated interstitial, at which the hops that were found join into an endless path. The energy to make the interstitial, its binding to other defects, and zero-point motion are left out.", "The potential's own values, the hops' lengths and the size corrections come from structures that the learned potential PET-MAD relaxed and DFT didn't. The potential was trained on r²SCAN, and has no notion of charge.", "Each energy has its own size correction, for the strain between the defect and its periodic copies, which the potential finds in a cell of 324 atoms.", "HSE06 samples the supercell's whole zone with a mesh of 8 k-points.", "Fixed settings of the search for hops, unless a run says otherwise: BFGS relaxes the defect's forms to 0.015 eV/Å or for 150 steps, whichever comes first. A band starts with 5 to 9 images between its ends, and has springs of 1 eV/Å² and the improved tangent. FIRE moves it to 0.3 eV/Å or for 25 steps, and then, with its top image climbing and looser limits for the others, to 0.04 eV/Å or for 80 steps. A band that passes a resting place is split there. A top image that hasn't settled is then moved on its own, by BFGS. A hop is given up if its ends relax to other places, if over 0.12 eV/Å is left on its top image, or if an atom jumps over 2.2 Å between images. In a larger cell BFGS relaxes each form and saddle to 0.01 eV/Å or for 110 steps, with a saddle kept from moving along its band. Any band still running 120 minutes into the search is stopped, and so is any relaxation at 180 minutes.", "Fixed settings of DFT's correction of a hop: it takes up to 10 quasi-Newton steps, which start from the potential's force constants and move no atom over 0.2 Å. They end once the next is predicted to change the energy by under 0.02 eV, or 0.06 after the last that is allowed, and that change is added. A saddle whose first forces reach 0.15 eV/Å (rms) is also tested by a step off it, if any step is left. HSE06 takes its own such steps after the semilocal functional's, from that one's geometry and force constants wherever it has settled the cell.", "The remaining notes are on the crystal's structure and ground state.", "The gap of an oxide of Zn, Cd, In or tetravalent Sn in r²SCAN is often half the real one."], "caution": "Some of these results are doubtful; see the notes after them.", "structure": {"cell": {"a": 4.706}, "sites": [["Cd", "4a", 0, 0, 0], ["O", "4b", 0.5, 0.5, 0.5]], "relaxed_in": "r²SCAN", "starting_structure": "a measured one from the Crystallography Open Database"}, "values": {"barrier_eV": 0.04, "path_crosses_the_crystal": "in all three directions", "hops_calculated_in_DFT": [{"between": "form B and form A", "length_Å": 1.25, "direction": "along ⟨111⟩", "saddle_above_the_lowest_form_eV": 0.04}], "energy_above_the_lowest_form_eV": {"form B": 0.0, "form A": 0.04}, "size_correction_in_the_barrier_eV": 0.0, "by_the_learned_potential_alone": {"barrier_eV": 0.06, "energies_along_the_limiting_hop_without_size_correction_eV": [0.03, 0.03, 0.03, 0.02, 0.01, 0.0, 0.0]}}, "ground_state": {"method": "r²SCAN", "program": "dft", "energy_above_hull_meV_per_atom": 0, "magnetic_order": "none"}, "notes_on_the_results": {"notes": ["The supercell has 54 atoms and repeats every 10.0 Å, with the crystal's lattice held. The interstitial is made by adding Cd²⁺, against a uniform background charge, so no polaron goes with it. The lattice is r²SCAN's, and HSE06's own could give another barrier. The potential has no notion of charge, so its own energies may be those of another charge.", "As the potential relaxes it, without DFT, the interstitial can rest in several forms. Form A is at (0.25, 0.25, 0.25), with 4 O at 2.14 Å and 4 Cd at 2.53 Å. Form B, which is 0.06 eV lower, is a pair of Cd atoms 2.51 Å apart, in place of one on a site of Cd.", "The limiting hop runs uphill nearly all the way, so the barrier is the interstitial's own energy at its upper end, from which it has next to no barrier against falling back. For the other form, DFT's energy is that of a structure which the potential relaxed and DFT didn't, since DFT's forces on it were already small.", "In the potential the limiting hop only rises, with no saddle, so its top is the interstitial at its upper end.", "For comparison, r²SCAN by the DFT code puts the limiting saddle 0.00 eV above the same form of the interstitial, with the same correction for the cell's size, where HSE06 has 0.00. The semilocal functional's forces were already small for the interstitial and the saddle, which it left as the potential had relaxed them.", "On the interstitial as the potential had relaxed it, HSE06 found forces of 0.14 eV/Å (rms), and took 1 step, which moved atoms by up to 0.05 Å. On the saddle as the potential had relaxed it, HSE06 found forces of 0.15 eV/Å (rms), and took 1 step, which moved atoms by up to 0.05 Å.", "In the supercell the potential has 0.03 eV for the saddle that limits its own easiest path, and on the same structures, with no atom moved, a second potential, PET-OMat, has 0.08 eV.", "The search follows a limited number of forms and hops, and can miss a lower path. Of 2 candidate hops, 1 was followed to a saddle.", "The remaining notes are on the crystal's structure and ground state.", "Learned potentials relaxed some other structures of this formula and put them higher, and DFT didn't calculate them, so one may still be lower."]}, "run_times": {"this_property": ["HSE06 single point, 6 runs: from 7 s (2 atoms, 12×12×12 k-mesh) to 86 s (55 atoms, 2×2×2 k-mesh, charged cell) on 16 vCPUs, summing to 4.8 min.", "r²SCAN single point (2 atoms, 12×12×12 k-mesh): 5 s on 4 vCPUs (AMD EPYC).", "r²SCAN single point, 3 runs (55 atoms, 5×5×5 k-mesh, charged cell): 34 s to 4.0 min each on 16 vCPUs, summing to 7.0 min.", "The learned potential PET-MAD, relaxations and nudged elastic bands for an interstitial's hops (55 atoms, at least 1 path, minima and saddles relaxed again with 325 atoms): 76 s on 16 vCPUs (AMD EPYC).", "The learned potential PET-MAD, finite-difference Hessian to precondition DFT's steps, 3 runs (55 atoms): 40 to 43 s each on 4 vCPUs (AMD EPYC), summing to 2.1 min.", "HSE06 single point, 3 runs (55 atoms, 2×2×2 k-mesh, spin-polarised, charged cell): 10 to 22 min each on 32 vCPUs (AMD EPYC), summing to 44 min.", "Together these used 27 vCPU-hours."]}}